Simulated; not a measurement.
{"formula": "ZnMnCrS4", "space_group": "Imma", "property": "phonon spectrum", "method": {"name": "harmonic phonons by finite displacements in r²SCAN", "program": "The DFT code for the forces and phonopy 4.13 for the interpolation, with our own scripts for the force constants and sums", "known_error": "In our tests on crystals that r²SCAN makes magnetic metals, the highest optical frequency at Γ, without any longitudinal shift, was typically 4% from the measured one and at worst 19% (12 crystals), but it gave a stable ferromagnet (hcp Co) a large imaginary mode in two programs."}, "notes": ["The force constants are from frozen waves at 5 distinct wavevectors, on a superlattice that is at least 14 Å across.", "The electrons are smeared by 0.15 eV, which weakens any anomaly that comes from the Fermi surface.", "The sums over the modes are given whether or not the crystal survives to each temperature, and leave out anharmonicity, thermal expansion, the electrons' part and the spins' part.", "The k-points can move a metal's low modes far: in our tests a denser mesh raised one by half in one metal, and made a large imaginary one real in another.", "An instability that the Fermi surface causes between the calculated wavevectors could be missed, as could a weak one to a uniform strain.", "The Debye temperature is that of a Debye spectrum with the same mean frequency, and can lie far from the usual one, which rests on the sound waves.", "The dispersion's lines are in the reciprocal axes of the conventional cell, and run from Γ up to the wave that doubles the primitive cell. A point with * is interpolated, which is least sure for the lowest branches, and can make a real mode imaginary.", "Wavevectors q are in the reciprocal axes of the conventional cell.", "The remaining notes are on the crystal's structure and ground state.", "Without a U, r²SCAN can turn an insulating sulfide or selenide with moments into a metal, as r²SCAN did GaV₄S₈ in our tests, though most such metals had no gap in HSE06 either.", "r²SCAN can give a metal moments that are too large, or that the real one lacks, and can choose the wrong order."], "values": {"has_imaginary_modes": false, "highest_frequency_cm-1": 386, "optical_frequencies_at_gamma_cm-1": [103, 110, 111, 116, 117, 121, 121, 124, 127, 143, 167, 169, 179, 196, 205, 227, 234, 236, 244, 246, 259, 265, 266, 269, 281, 288, 290, 292, 302, 308, 309, 318, 324, 328, 354, 356, 359, 375, 376], "frequencies_at_zone_boundary_cm-1": {"q = (1/2, 0, 1/2)": [58, 60, 84, 84, 115, 118, 119, 121, 130, 144, 157, 166, 166, 171, 172, 197, 208, 209, 212, 228, 236, 238, 243, 250, 258, 263, 266, 278, 285, 287, 291, 299, 305, 313, 322, 328, 334, 340, 344, 350, 367, 386], "q = (0, 1/2, 1/2)": [71, 73, 76, 78, 109, 111, 114, 121, 136, 145, 156, 165, 167, 173, 181, 182, 194, 197, 208, 215, 230, 239, 242, 255, 268, 272, 275, 275, 283, 284, 290, 298, 307, 317, 320, 326, 332, 337, 338, 357, 370, 377], "q = (0, 0, 1)": [87, 88, 91, 99, 118, 120, 121, 125, 141, 142, 142, 150, 156, 156, 160, 186, 195, 197, 214, 215, 229, 239, 247, 249, 256, 265, 276, 276, 289, 290, 295, 296, 299, 311, 322, 328, 339, 348, 349, 352, 357, 365], "q = (1/2, 1/2, 0)": [87, 87, 96, 96, 116, 116, 123, 123, 136, 136, 155, 155, 159, 159, 182, 182, 199, 199, 205, 205, 239, 239, 246, 246, 263, 263, 271, 271, 286, 286, 295, 295, 315, 315, 328, 328, 343, 343, 352, 352, 355, 355]}, "dispersion_cm-1": {"(ζ, 0, 0)": {"ζ = 0": [0, 0, 0, 103, 110, 111, 116, 117, 121, 121, 124, 127, 143, 167, 169, 179, 196, 205, 227, 234, 236, 244, 246, 259, 265, 266, 269, 281, 288, 290, 292, 302, 308, 309, 318, 324, 328, 354, 356, 359, 375, 376], "ζ = 1/2*": [54, 76, 91, 109, 110, 114, 116, 123, 130, 130, 146, 158, 158, 184, 192, 196, 199, 201, 219, 224, 230, 238, 239, 250, 265, 265, 267, 280, 282, 285, 292, 300, 306, 312, 322, 332, 333, 339, 342, 359, 366, 379], "ζ = 1": [87, 88, 91, 99, 118, 120, 121, 125, 141, 142, 142, 150, 156, 156, 160, 186, 195, 197, 214, 215, 229, 239, 247, 249, 256, 265, 276, 276, 289, 290, 295, 296, 299, 311, 322, 328, 339, 348, 349, 352, 357, 365]}, "(0, ζ, 0)": {"ζ = 0": [0, 0, 0, 103, 110, 111, 116, 117, 121, 121, 124, 127, 143, 167, 169, 179, 196, 205, 227, 234, 236, 244, 246, 259, 265, 266, 269, 281, 288, 290, 292, 302, 308, 309, 318, 324, 328, 354, 356, 359, 375, 376], "ζ = 1/2*": [55, 76, 99, 99, 102, 113, 121, 122, 130, 130, 138, 165, 174, 176, 180, 182, 195, 199, 213, 216, 220, 228, 251, 258, 267, 274, 274, 275, 286, 286, 288, 294, 307, 317, 321, 326, 334, 337, 352, 353, 367, 371], "ζ = 1": [87, 88, 91, 99, 118, 120, 121, 125, 141, 142, 142, 150, 156, 156, 160, 186, 195, 197, 214, 215, 229, 239, 247, 249, 256, 265, 276, 276, 289, 290, 295, 296, 299, 311, 322, 328, 339, 348, 349, 352, 357, 365]}, "(0, 0, ζ)": {"ζ = 0": [0, 0, 0, 103, 110, 111, 116, 117, 121, 121, 124, 127, 143, 167, 169, 179, 196, 205, 227, 234, 236, 244, 246, 259, 265, 266, 269, 281, 288, 290, 292, 302, 308, 309, 318, 324, 328, 354, 356, 359, 375, 376], "ζ = 1/2*": [54, 56, 83, 91, 109, 111, 114, 119, 122, 128, 136, 141, 156, 170, 180, 189, 196, 202, 213, 222, 232, 238, 244, 247, 264, 273, 278, 279, 286, 286, 289, 299, 303, 314, 316, 326, 329, 350, 355, 355, 368, 377], "ζ = 1": [87, 88, 91, 99, 118, 120, 121, 125, 141, 142, 142, 150, 156, 156, 160, 186, 195, 197, 214, 215, 229, 239, 247, 249, 256, 265, 276, 276, 289, 290, 295, 296, 299, 311, 322, 328, 339, 348, 349, 352, 357, 365]}}, "density_of_states": {"bin_width_cm-1": 20, "percent_of_modes": [0, 0, 1, 2, 5, 9, 7, 5, 6, 6, 6, 6, 5, 10, 9, 6, 8, 6, 4, 0]}, "mean_frequency_cm-1": 225, "mean_frequency_by_element_cm-1": {"Zn": 145, "Mn": 193, "Cr": 233, "S": 252}, "debye_temperature_of_the_mean_frequency_K": 433, "widest_gap_cm-1": 0, "zero_point_energy_meV_per_atom": 41.9, "vibrational_free_energy_meV_per_atom": {"50 K": 42, "100 K": 39, "200 K": 26, "298 K": 3, "600 K": -109, "1000 K": -315}, "vibrational_entropy_J_per_K_mol_atoms": {"50 K": 1.7, "100 K": 7.0, "200 K": 18.2, "298 K": 26.7, "600 K": 43.1, "1000 K": 55.6}, "isochoric_heat_capacity_J_per_K_mol_atoms": {"50 K": 4.1, "100 K": 11.8, "200 K": 19.8, "298 K": 22.4, "600 K": 24.3, "1000 K": 24.7}, "isochoric_specific_heat_at_298_K_J_per_g_K": 0.521, "mean_on_site_force_constant_N_per_m": {"Zn": 96, "Mn": 140, "Cr": 191, "S": 133}, "rms_displacement_along_one_axis_at_298_K_Å": {"Zn": 0.095, "Mn": 0.087, "Cr": 0.079, "S": 0.088}, "rms_displacement_along_one_axis_at_0_K_Å": {"Zn": 0.046, "Mn": 0.044, "Cr": 0.042, "S": 0.05}, "rms_displacement_by_axis_at_298_K_Å": {"Zn": {"a": 0.096, "b": 0.094, "c": 0.095}, "Mn": {"a": 0.084, "b": 0.088, "c": 0.089}, "Cr": {"a": 0.08, "b": 0.076, "c": 0.082}, "S": {"a": 0.088, "b": 0.086, "c": 0.09}}}, "structure": {"cell": {"a": 7.066, "b": 7.106, "c": 10.128}, "sites": [["Zn", "4e", 0, 0.25, 0.6284], ["Mn", "4c", 0.25, 0.25, 0.25], ["Cr", "4a", 0, 0, 0], ["S", "8h", 0, 0.016, 0.2375], ["S", "8i", 0.2312, 0.25, 0.0054]], "relaxed_in": "r²SCAN", "starting_structure": "a calculated one from the Alexandria database"}, "ground_state": {"method": "r²SCAN", "program": "dft", "energy_above_hull_meV_per_atom": 26, "magnetic_order": "ferromagnetic"}, "notes_on_the_results": {"notes": ["The zone's boundary is listed only where a wave doubles the cell. The softest mode there has 46% of its kinetic energy on S, 26% on Cr, 16% on Zn and 13% on Mn.", "The spectrum has no gap wider than 6 cm⁻¹.", "The forces are those of its calculated ferromagnetic order at 0 K."]}, "run_times": {"this_property": ["r²SCAN single point, 65 runs (spin-polarised): from 15 s (14 atoms, 6×6×6 k-mesh) to 1.7 min (28 atoms, 108 k-points) on 16 vCPUs (AMD EPYC), summing to 78 min.", "phonopy, phonon spectrum and thermal properties from given force constants (14 atoms): 2 s on 4 vCPUs (AMD EPYC).", "phonopy, phonon density of states from given force constants (14 atoms): 2 s on 4 vCPUs (AMD EPYC).", "phonopy, phonon dispersion from given force constants (14 atoms): 2 s on 4 vCPUs (AMD EPYC).", "Together these used 21 vCPU-hours."]}}